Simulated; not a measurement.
{"formula": "Ag2FeF5", "space_group": "Immm", "property": "band gap", "method": {"name": "HSE06, without phonons or spin–orbit coupling", "program": "dft", "known_error": "In our tests on 44 magnetic insulators of 3d metals, HSE06 missed the measured gap, mostly an edge of absorption, by 0.7 eV on average, and was usually too wide."}, "notes": ["Whether the gap is direct is judged in the zone of the magnetic cell, which is twice as large as the crystal's primitive cell and folds its bands.", "Excitations within a partly filled d shell can absorb light far below this gap.", "The remaining notes are on the crystal's structure and ground state.", "r²SCAN+U can choose the wrong magnetic order, or give one to a crystal that really has none."], "values": {"band_gap_eV": 3.41, "gap_type": "indirect", "least_direct_gap_eV": 3.48, "sizes_of_the_largest_moments_within_atomic_spheres_μB": {"Fe": 4.1}}, "structure": {"cell": {"a": 3.91, "b": 5.593, "c": 10.06}, "sites": [["Ag", "4i", 0, 0, 0.3527], ["Fe", "2a", 0, 0, 0], ["F", "2b", 0, 0.5, 0.5], ["F", "8l", 0, 0.2433, 0.1355]], "relaxed_in": "r²SCAN+U (U = 2.5 eV on Fe)", "starting_structure": "a calculated one from the Alexandria database"}, "ground_state": {"method": "r²SCAN+U", "program": "dft", "energy_above_hull_meV_per_atom": 0, "band_gap_eV": 1.92, "magnetic_order": "antiferromagnetic"}, "notes_on_the_results": {"notes": ["The remaining notes are on the crystal's structure and ground state.", "The crystal's relaxation began in space group C2/c with 16 atoms in the primitive cell, and ended within 0.03 Å of the higher symmetry of space group Immm."]}, "run_times": {"this_property": ["HSE06 single point with band energies (16 atoms, 36 k-points, bands at 6 k-points, spin-polarised): 46 s on 16 vCPUs (AMD EPYC)."]}}